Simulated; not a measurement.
{"formula": "Lu3Ru2Hg", "space_group": "P4/mmm", "property": "optical response and colour of a metal", "method": {"name": "r²SCAN", "program": "dft", "known_error": "In our tests on 21 metals, its reflectance near 633 nm missed the measured one by 4 percentage points in the median, but by 19 to 28 in copper, TiN and AuAl₂, and in an earlier test by 38 in VN."}, "notes": ["The spectrum is that of independent particles, without local fields or spin–orbit coupling. The free electrons' damping isn't calculated, but taken as 0.1 eV. The transitions between bands are smeared by 0.1 eV, and their lifetimes, which would smooth peaks and dips, are left out.", "A reflectance is a flat surface's at normal incidence, and the colour is that of its mirror reflection in daylight. They and ε are means over polarisations. The film is free-standing and has that mean ε, and the sunlight is AM1.5G. The sphere is far smaller than the wavelength, and a value for a range is a mean over photon energy.", "The lowest plasmon is taken as the first energy at which ε₁ rises through zero with an ε₂ under 2, or under 5 if that zero is sharp. The strongest peak of energy loss can lie far higher. Over 8 eV ε₁ often grazes zero, so the plasmon can be many eV wide, and another zero could have counted. Its energy hasn't been tested against measurement."], "values": {"unscreened_plasma_energy_of_free_electrons_eV": 5.56, "least_unscreened_plasma_energy_over_polarisations_eV": 5.43, "polarisation_of_plasmon_and_onset": "none, as they are those of the mean ε", "lowest_plasmon_eV": 13.33, "interband_onset_eV": null, "reflectance_percent": {"450 nm": 42, "550 nm": 45, "633 nm": 48, "650 nm": 49}, "permittivity_at_633_nm": {"ε1": -0.16, "ε2": 13}, "interband_ε2": {"0.5 eV": 29, "0.75 eV": 19, "1 eV": 19, "1.25 eV": 16, "1.5 eV": 13, "2 eV": 12, "3 eV": 8.7, "5 eV": 11}, "plasmonic_quality_−ε1/ε2_at_633_nm": 0.01, "colour_CIELAB": {"L*": 73, "a*": 1, "b*": 4, "C*": 4}, "sunlight_absorbed_by_an_opaque_piece_percent": 42, "daylight_through_a_10_nm_film_percent": 35, "width_of_hyperbolic_range_eV": 0.0, "absorption_of_a_small_sphere_in_water_um2_per_um3": {"400 to 700 nm": 20, "700 to 1350 nm": 7.6}, "mean_interband_ε2_from_800_to_2500_nm": 18}, "structure": {"cell": {"a": 3.361, "c": 10.638}, "sites": [["Lu", "1a", 0, 0, 0], ["Lu", "2g", 0, 0, 0.3041], ["Ru", "2h", 0.5, 0.5, 0.159], ["Hg", "1d", 0.5, 0.5, 0.5]], "relaxed_in": "r²SCAN", "starting_structure": "a calculated one from the Open Quantum Materials Database"}, "ground_state": {"method": "r²SCAN", "program": "dft", "energy_above_hull_meV_per_atom": 0, "magnetic_order": "none"}, "notes_on_the_results": {"notes": ["The free electrons' plasma energy is 5.56 eV (5.4 across c and 5.8 along c). The mean ε₁ first rises through zero at 2.01 eV, but with an ε₂ of 13 that is too damped to count as a plasmon. The lowest zero that is sharp, or has little loss, is the plasmon at 13.33 eV.", "Up to 8 eV, the mean ε₂ of the transitions between bands has a local peak of 16 at 4.5 eV. It is already over 1 at 0.3 eV, the lowest energy that is looked at, so no onset is given. A clear window, in which it stays under 1 just above the plasmon, is looked for only where the plasmon lies under 5 eV.", "At 633 nm, by axis, ε is 2.1 + 14i across c and −4.7 + 9.7i along c. Depending on the polarisation, it reflects 45% across c and 54% along c, a contrast of 9 points.", "Between 0.5 and 5 eV, a small sphere of it in water absorbs with its most prominent peak at 3.00 eV, where its cross-section for each volume is 27 μm² per μm³ and ε is 0.51 + 10i for the polarisation that absorbs most. By 5 eV that cross-section has risen further, to 47. The sphere's plasmon needs ε₁ near −3.5 and a small ε₂.", "From 1.76 eV to 2.46 eV, ε₁ is negative for one polarisation and positive for another, and that is the widest of several such stretches. But to count as hyperbolic it has to be larger in size than ε₂ in both, and no such range is 0.05 eV wide. Within that stretch it comes nearest at 2.20 eV, where ε is 2.8 + 14i across c and −2.5 + 8.7i along c."]}, "run_times": {"this_property": ["r²SCAN single point with independent-particle optics (6 atoms, 486 k-points, 126 bands, k·p interpolation between the k-points): 82 s on 4 vCPUs (Intel Xeon)."]}}